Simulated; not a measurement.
{"formula": "Sr2PtBiN", "space_group": "P4/mmm", "property": "optical response and colour of a metal", "method": {"name": "r²SCAN+rVV10", "program": "dft", "known_error": "In our tests on 21 metals, its reflectance near 633 nm missed the measured one by 4 percentage points in the median, but by 19 to 28 in copper, TiN and AuAl₂, and in an earlier test by 38 in VN."}, "notes": ["The spectrum is that of independent particles, without local fields or spin–orbit coupling. The free electrons' damping isn't calculated, but taken as 0.1 eV. The transitions between bands are smeared by 0.1 eV, and their lifetimes, which would smooth peaks and dips, are left out.", "The lowest plasmon is taken as the first energy at which ε₁ rises through zero with an ε₂ under 2, or under 5 if that zero is sharp. The strongest peak of energy loss can lie far higher."], "caution": "Some of these results are doubtful; see the notes after them.", "values": {"unscreened_plasma_energy_of_free_electrons_eV": 4.82, "least_unscreened_plasma_energy_over_polarisations_eV": 1.36, "polarisation_of_plasmon_and_onset": "along c", "lowest_plasmon_eV": 7.46, "interband_onset_eV": 0.51, "reflectance_percent": {"450 nm": 49, "550 nm": 51, "633 nm": 48, "650 nm": 48}, "permittivity_at_633_nm": {"ε1": 3.7, "ε2": 4.9}, "interband_ε2": {"0.5 eV": 3.8, "0.75 eV": 5.2, "1 eV": 4.5, "1.25 eV": 5.3, "1.5 eV": 4.1, "2 eV": 4.9, "3 eV": 9.2, "5 eV": 6.0}, "colour_CIELAB": {"L*": 76, "a*": -3, "b*": 1, "C*": 3}, "sunlight_absorbed_by_an_opaque_piece_percent": 52, "daylight_through_a_10_nm_film_percent": 38, "width_of_hyperbolic_range_eV": 2.08, "absorption_of_a_small_sphere_in_water_um2_per_um3": {"400 to 700 nm": 21, "700 to 1350 nm": 3.0}, "mean_interband_ε2_from_800_to_2500_nm": 4.8}, "structure": {"cell": {"a": 5.723, "c": 3.774}, "sites": [["Sr", "2e", 0, 0.5, 0.5], ["Pt", "1a", 0, 0, 0], ["Bi", "1c", 0.5, 0.5, 0], ["N", "1b", 0, 0, 0.5]], "relaxed_in": "r²SCAN+rVV10", "starting_structure": "a calculated one from the Alexandria database"}, "ground_state": {"method": "r²SCAN+rVV10", "program": "dft", "energy_above_hull_meV_per_atom": 55, "magnetic_order": "none"}, "notes_on_the_results": {"notes": ["A reflectance is a flat surface's at normal incidence, and the colour is that of its mirror reflection in daylight. They and ε are means over polarisations. The film is free-standing, and the sunlight is AM1.5G. The sphere is far smaller than the wavelength, and a value for a range is a mean over photon energy.", "The crystal is so anisotropic that the film is calculated from the whole tensor of ε, and not from its mean. The film's value is the daylight that passes through flat grains which are much wider than the wavelength, averaged over all their orientations, for unpolarised light that falls face on. A single crystal 10 nm thick would pass 30 to 46%, depending on its orientation. A film whose grains are far smaller than its thickness would pass 40%, by Bruggeman's effective medium. We haven't tested either model of the grains against a measured film, and grains of a size between them can give a value outside both.", "The free electrons' plasma energy is 4.82 eV (1.4 across c and 8.1 along c). The plasmon is given for light polarised along c, where the crystal conducts best. That polarisation's ε₁ first rises through zero at 4.53 eV, but with an ε₂ of 2.7 that is too damped to count as a plasmon. With such a loss a zero counts only if its width is under a fifth of its energy, and this one's width is 1.16 eV. The lowest zero that is sharp, or has little loss, is the plasmon at 7.46 eV. By axis, the lowest plasmons are: none under 8 eV (a zero at 0.38 eV is too damped) across c and 7.46 eV (a zero at 4.53 eV is too damped) along c.", "Up to 8 eV, the mean ε₂ of the transitions between bands has local peaks of 5.4 at 1.2 eV, 11 at 2.8 eV and 6.4 at 5.8 eV. For light polarised along c, the ε₂ of the transitions between bands first reaches 1 at 0.51 eV. A clear window, in which it stays under 1 just above the plasmon, is looked for only where the plasmon lies under 5 eV.", "At 633 nm, by axis, ε is 12 + 4.3i across c and −12 + 6.1i along c. Depending on the polarisation, it reflects 32% across c and 80% along c, a contrast of 48 points.", "Between 0.5 and 5 eV, a small sphere of it in water absorbs with its most prominent peak at 4.44 eV, where its cross-section for each volume is 57 μm² per μm³ and ε is −0.36 + 2.9i for the polarisation that absorbs most. The sphere's plasmon needs ε₁ near −3.5 and a small ε₂.", "From 0.53 eV to 2.61 eV the crystal is hyperbolic: ε₁ is negative for one polarisation and positive for another, and in both larger in size than ε₂. The loss matters least at 1.48 eV, where ε is 8.5 + 3.0i across c and −24 + 8.5i along c. Its lower end is set by the positive ε₁, and just beyond it ε is 6.6 + 6.7i across c. Its upper end is set by the positive ε₁, and just beyond it ε is 12 + 12i across c.", "Its free electrons move almost only along one direction. Such a metal often opens a gap by a Peierls distortion, which needs a larger cell or less symmetry than the relaxation allows."]}, "run_times": {"this_property": ["r²SCAN+rVV10 single point with independent-particle optics (5 atoms, 504 k-points, 252-point k-mesh for the optics, 80 bands, k·p interpolation between the k-points): 38 s on 4 vCPUs (AMD EPYC)."]}}